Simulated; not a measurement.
{"formula": "Sb2OSeS", "space_group": "C2/m", "property": "lattice thermal conductivity", "of": {"temperature_K": 600}, "method": {"name": "the phonons' Boltzmann equation with three-phonon, four-phonon and isotope scattering, and wave-like tunnelling between branches, on forces from r²SCAN+rVV10", "program": "The DFT code, phono3py 4.13 and FourPhonon 1.3, with our own scripts for the force constants", "known_error": "In our tests near 300 K, some in PBEsol, crystals that were too anharmonic for this method or had imaginary modes came out at 0.3 to 4 times the measured value."}, "notes": ["Se and S are ordered here on sites with like surroundings, over which a real sample may mix them at random. The conductivity is the ordered model's. Scattering by disorder is left out, so the disordered alloy's may be several times lower, above all where it mixes unlike masses.", "An element's sites are numbered in the order in which the structure lists them.", "Wavevectors q are in the reciprocal axes of the conventional cell.", "The values leave out spin–orbit coupling.", "The remaining notes are on the crystal's structure and ground state.", "The gap in r²SCAN+rVV10 is typically 20 to 30% too narrow, by our tests."], "caution": "Some of these results are doubtful; see the notes after them.", "values": {"conductivity_W_per_m_K": null}, "structure": {"cell": {"a": 11.244, "b": 4.07, "c": 10.275, "beta": 103.62}, "sites": [["Sb", "4i", 0.1147, 0, 0.388], ["Sb", "4i", 0.2014, 0, 0.8669], ["O", "4i", 0.2554, 0, 0.0689], ["Se", "4i", 0.4171, 0, 0.808], ["S", "4i", 0.3355, 0, 0.4125]], "relaxed_in": "r²SCAN+rVV10", "starting_structure": "a calculated one, made by putting other elements into a structure from the Materials Project or the Crystallography Open Database and relaxing it with the learned potential PET-OMat"}, "ground_state": {"method": "r²SCAN+rVV10", "program": "dft", "energy_above_hull_meV_per_atom": 3, "magnetic_order": "none"}, "notes_on_the_results": {"notes": ["The conductivity isn't settled, since at 600 K the calculated widths of its phonons are on average 22.1% of their frequencies, counting none as over 100%, and we trust this perturbation theory only up to 8%. Without four-phonon scattering, whose calculated rates are unsure once they are so high, the mean width would be 13.4%. The fitted force constants give no imaginary phonon.", "Much of the heat would pass by tunnelling between modes, which this method overestimates in a crystal of weakly bound layers, chains or molecules. The solution itself came to 0.92 W/(m K), as a mean over directions. That and the figures below may be far off, and count as no values. In our tests, crystals that were too anharmonic mostly came out at 0.4 to 0.9 times their measured conductivities, but CuI at 4 times. The force constants were fitted to the forces in 142 randomly displaced supercells, with Born charges found by perturbation theory with r²SCAN.", "By direction, the solution came to 0.35 W/(m K) along a, 1.90 along b and 0.51 along c. The lowest isn't settled, since much of it is tunnelling between modes, which this method overestimates across weakly bound layers or chains.", "The heat capacity is 1.76 MJ/(m³ K). In displacements as large as classical thermal motion's, the cubic forces are 22% of the harmonic ones. The strongest bonds set that figure, which says little of a loosely held atom. Over all the modes, most of which carry little heat, the phonons' widths are on average 22.1% of their frequencies, and would be 13.4% without four-phonon scattering. Four-phonon collisions make 29% of the scattering of those that carry the heat.", "Half of the heat is carried by phonons below 47 cm⁻¹, and nine tenths below 443, in a spectrum that reaches 647. Half is carried by free paths of over 2.6 nm, in modes that hold 3.2% of the heat capacity. Half is carried by phonons that are faster than 2.0 km/s, and half by those that live longer than 1.7 ps. These medians follow whichever modes still carry the heat, so more scattering can raise them.", "By frequency, in steps of 100 cm⁻¹ from zero, the shares of the heat are 73, 6, 3, 6, 5 and 5%, with 2% above 600. By branch, counted from the lowest at each wavevector, the first 6 carry 24, 17, 13, 5, 3 and 2%, and the other 24 together 35%.", "These are the 8 modes with the largest shares of the heat on this mesh of 1,050 wavevectors, each with its number of equivalent wavevectors, its frequency, speed and lifetime, and their joint share: branch 3 at q = (0, 0, 1/7), ×2, 15 cm⁻¹, 3.1 km/s, 34 ps, 2.8%; branch 2 at q = (0, 1/15, 0), ×2, 15 cm⁻¹, 2.8 km/s, 31 ps, 2.5%; branch 2 at q = (0, 1/15, 1/7), ×4, 17 cm⁻¹, 2.3 km/s, 14 ps, 1.4%; branch 2 at q = (1/5, 0, 0), ×2, 9 cm⁻¹, 1.4 km/s, 58 ps, 1.3%; branch 1 at q = (1/5, 0, 0), ×2, 8 cm⁻¹, 1.3 km/s, 62 ps, 1.3%; branch 1 at q = (0, 0, 1/7), ×2, 6 cm⁻¹, 1.3 km/s, 79 ps, 1.1%; branch 1 at q = (1/5, 0, −1/7), ×2, 12 cm⁻¹, 1.8 km/s, 30 ps, 1.1%; branch 1 at q = (1/5, 1/15, 0), ×4, 16 cm⁻¹, 2.0 km/s, 13 ps, 1.0%. The modes nearest Γ also stand for the longer waves that the mesh misses, so their shares, and those of the lowest frequencies, depend on the mesh. The four-phonon rates are sampled at random, so the lifetime and share of a mode that is scattered mostly that way can be far off.", "It would be 49% higher without four-phonon scattering, the same with one isotope of each element, and 1% lower by relaxation times, which treat every collision as resisting the flow. Tunnelling between modes gives 33% of it, or 0.30 W/(m K), which is left out of the shares of the heat above. Our own correction for the longest sound waves, which phono3py's mesh samples poorly, gives 6% of the conductivity. In grains of 100 nm, whose walls scatter every phonon, it is 0.85 W/(m K), or 92% as much. That includes 0.30 W/(m K) of tunnelling, which was calculated again with the walls' scattering added to the modes' widths. Of the heat in those grains, tunnelling aside, half is carried below 55 cm⁻¹ and nine tenths below 454, and the lowest three branches carry 49%. Tunnelling isn't calculated again for the mean values without four-phonon scattering and with one isotope of each element, but is held at 0.30 W/(m K).", "By the fitted force constants, the lowest optical mode at Γ is 33 cm⁻¹, moving the atoms mostly along b, with 95% of its kinetic energy on Sb (95% on Sb1); and the lowest mode of the waves that double the cell, at q = (1/2, 1/2, 0), is 17 cm⁻¹, moving the atoms mostly along c, with 91% of its kinetic energy on Sb (91% on Sb1). Under 40 cm⁻¹ the fit can be off by tens of cm⁻¹, and can hide a weak instability. A mode can be low because its atoms are heavy, so these shares needn't show which atom is held most loosely.", "At 600 K its phonons are strongly damped. Heat then also shifts their frequencies, which is left out, and can change the value by a third or more.", "Its harmonic spectrum, by frozen waves, leaves it unsettled whether any mode is imaginary. The lowest came out at 6i cm⁻¹ at q = (1/2, 1/2, 1/2)."]}, "run_times": {"this_property": ["Drawing of randomly displaced supercells: 1 s on 4 vCPUs (AMD EPYC).", "r²SCAN+rVV10 single point, 130 runs: from 6 s (50 atoms, 6 k-points) to 40 s (50 atoms, 24 k-points) on 16 vCPUs, summing to 30 min.", "r²SCAN+rVV10 single point, 16 runs (30 atoms): from 19 s to 24 s (both of those: 2×2×2 k-mesh) on 4 vCPUs (AMD EPYC), summing to 5.6 min.", "r²SCAN DFPT permittivity and Born charges with their ground state (10 atoms, 120 k-points, 605-point k-mesh for the density and further k-points of its own for the field's response): 1.9 min on 16 vCPUs (AMD EPYC).", "phono3py and FourPhonon, phonon Boltzmann transport with three-phonon scattering and randomly sampled four-phonon processes, after a fit of force constants to given forces (10 atoms, 1,050 three-phonon q-points): 5.5 min on 16 vCPUs (AMD EPYC).", "Together these used 10 vCPU-hours."]}}